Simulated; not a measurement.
{"step": "SiH3N(CH3)2* → SiH2N(CH3)2* + H*", "covered_by": "iPr-amd*, 2 in the cell, or 1.3 a nm²", "abbreviations": {"iPr-amd": "N,N'-diisopropylacetamidinate, C8H17N2"}, "face": "CoSi₂(111)", "about": "Part of a network of reactions for the thermal atomic layer deposition of CoSi2 on itself. The slab was cut from the crystal at rev-vdW-DF2's lattice (a = 5.349 Å), and is 10.7 Å thick, with its lowest 50% of atoms held and Si outermost. In rev-vdW-DF2 it had the lowest surface energy of 18 endings of 9 low-index faces that aren't polar, each in its smallest cell, at chemical potentials midway between those of the film's equilibria with its two neighbouring solids. In rev-vdW-DF2's tests of this slab with Cl, CO and an adatom, a finer k-mesh than the energies' moved an energy of adsorption by up to 0.02 eV (1.6%), a wider cell (where the site was the same) by 0.01 eV (1.2%), and more held layers by 0.09 eV (7.5%), where the percentages are of those energies' mean size.", "method": "Plane-wave PAW DFT in our DFT code. rev-vdW-DF2 made the structures and vibrations, from starts that learned potentials proposed, and r²SCAN+rVV10, optB88-vdW and RPBE are single points on those structures. optB88-vdW is close kin to rev-vdW-DF2, so their agreement shows little. RPBE has no dispersion, so it binds large fragments too weakly, to the slab and to each other. A star marks what is adsorbed. Energies are electronic, with no zero-point energy unless they say so. PET-MAD ran with D3 dispersion. The slab is Co48Si96, with its lowest 72 atoms held, in a cell of 1.49 nm² by 27.5 Å, with a dipole correction. Its k-mesh is 2×2 shifted for structures and 3×3 shifted for energies, which are extrapolated from a Gaussian smearing of 0.2 eV. Each energy had a search for lower electronic states. rev-vdW-DF2's also tested for a magnet, and the other methods have spin only where it found one. In a bond or a structure the slab's atoms are marked (s) and the layer's (l), and z is from the slab's highest atom under the layer alone. Atoms count as bonded within 1.22 times the sum of their covalent radii plus 0.1 Å, and hollows of different stacking aren't told apart. Wavenumbers are with the slab held still, so by the reduced mass the stretch of a bond to one of its atoms is too low, by up to about half where that atom is much the lighter. The layer is held still too, so the stretch of a heavy atom's bond to one of its light atoms can be several times too low. The layer's copies are spectators, and whatever the equation names is added to them. Every structure has that same count, which stay whole on the slab but are arranged anew, and its energy is taken against the layer alone, as its own search arranged it, which needn't be the lowest way. What is added can squeeze the spectators into the rest of a small cell, which can cost more than on a wide face at this coverage. Only a metal atom that is added, bare or in a complex, may bond to spectators, and not if one of its ligands is their like. Any other bond to one counts as another species, and so as another step. Whether such a layer would form, or last at a process's temperature, isn't tested here. Each reactant and product is at its lowest found, in a cell of its own with the whole layer. But SiH3N(CH3)2* was sought by landing the free molecule, so a lower form may lie behind a barrier. A path may pass through such a form, and the values still count from the given one.", "the_layer_alone_in_rev-vdW-DF2": {"copies_by_their_bonds": {"N to 1 Co; N to 1 Si": 2}}, "search": "The learned potential PET-MAD began 18 scans and 40 guesses with the bonds half made, tried tops in 160 further arrangements of the spectators, and refined the lowest. DFT tried 3 of its lowest paths, and a lower one may exist. Moves between sites, of the spectators too, are taken to be faster than the step.", "known_errors": ["Against 15 barriers of small molecules on Ru, Rh, Ir and NiAl, derived from measurements (three are those of functionals that match molecular beams, one of them RPBE), the mean absolute error was 0.41 eV (46% of the mean size) in rev-vdW-DF2, 0.50 (55%) in r²SCAN+rVV10, 0.35 (39%) in optB88-vdW and 0.16 (18%) in RPBE. On average rev-vdW-DF2 put the 7 from the gas 0.56 eV (77%) too low, the 5 splittings on the surface 0.29 eV (31%) too low and the 3 recombinations 0.28 eV (22%) too high. In rev-vdW-DF2, 29 differences between them of over 0.2 eV (0.87 on average) were 58% off, and 86% had the right sign. So rev-vdW-DF2 missed our pass mark (0.2 eV and 25%, with differences under 50% off and 85% right in sign). RPBE met it. Trends between faces are barely tested. No measured case had a halogen, a precursor or a large ligand, or was on Mo or a silicide.", "That check is of clean faces. Among spectators only two values were checked, water's binding among O on Ru and CO's barrier to burning among O on Rh (with 0.44 of a layer, against the measured 0.5), and the mean absolute error was 0.18 eV (20% of the mean size) in rev-vdW-DF2, 0.33 (37%) in r²SCAN+rVV10, 0.18 (21%) in optB88-vdW and 0.27 (30%) in RPBE. These are too few for a pass.", "A lower arrangement may exist. A fragment that is no step's reactant has seldom had such a start.", "Of 161 random states and tops on covered faces, a search twice as long from another seed found one lower by over 0.1 eV for 29 (18%), by 1.12 eV at most, and only a higher one for 25. It found one for 1 of the 2 that had none.", "In 14 random cases with no spin in the narrower cells, VASP's r²SCAN+rVV10 gave the saddles' heights over their two ends within 0.008 eV of this program's on average (1.0% of their mean size), and 0.04 eV at worst."], "outcome": "The top is a saddle that was converged on DFT's forces, with a negative curvature along its mode. DFT relaxations from its two sides gave the structures before and after it. Those could stop at 0.05 eV/Å, so either may be a shelf and no true minimum.", "top_above_the_reactants_eV": {"covered": {"rev-vdW-DF2": 0.52, "r²SCAN+rVV10": 0.44, "optB88-vdW": 0.61, "RPBE": 0.45, "range": "0.17 eV, 34% of their mean size (0.17 eV without RPBE)"}, "clean": {"rev-vdW-DF2": 0.42, "r²SCAN+rVV10": 0.33, "optB88-vdW": 0.49, "RPBE": 0.5}}, "top_above_the_free_molecule_eV": {"covered": {"rev-vdW-DF2": 0.21, "r²SCAN+rVV10": -0.01, "optB88-vdW": 0.25, "RPBE": 2.24, "range": "2.25 eV, 332% of their mean size (0.26 eV without RPBE)", "signs": "too near zero to tell"}, "clean": {"rev-vdW-DF2": -0.58, "r²SCAN+rVV10": -0.82, "optB88-vdW": -0.54, "RPBE": 0.57}}, "rise_of_the_top_from_the_clean_face_eV": {"rev-vdW-DF2": 0.79, "r²SCAN+rVV10": 0.81, "optB88-vdW": 0.8, "RPBE": 1.67, "range": "0.88 eV, 86% of their mean size (0.02 eV without RPBE)", "signs": "agree"}, "rates": {"about": "By transition-state theory, at kT/h over the highest in free energy of the top and the two sides, with no tunnelling, diffusion or count of equivalent paths. Where two fragments meet, a constant is per site, and is to be multiplied by both coverages. The adsorbate's atoms vibrate harmonically on a rigid slab, with imaginary modes and those under 50 cm⁻¹ raised to that, which understates the entropy of what is loosely bound. They leave out the layer's own vibrations and the entropy of its arrangements. The products apart have no energy here, so no rise to them is counted.", "°C": [200, 300, 400], "forward": {"rev-vdW-DF2_zero_point_change_to_the_top_eV": -0.06, "rev-vdW-DF2_prefactor_over_the_top_at_300_°C_per_s": "2.8e+12", "log10_rate_constant_per_s": {"rev-vdW-DF2": [7.5, 8.4, 9.0], "r²SCAN+rVV10": [8.4, 9.1, 9.6], "optB88-vdW": [6.5, 7.6, 8.3], "RPBE": [8.2, 9.0, 9.5], "range": [1.9, 1.5, 1.3], "range_without_RPBE": [1.9, 1.5, 1.3]}}, "from_the_gas": {"about": "Of an ideal gas that is trapped at every collision, and then either leaves or takes this step, on 15 sites a nm². It assumes a free way to where the path begins, which may be a ready hole in the layer, so the real chance may be orders of magnitude lower.", "collisions_per_site_and_s_at_10_Pa": [9300.0, 8500.0, 7800.0], "log10_chance_per_collision_if_the_way_in_is_free": {"rev-vdW-DF2": [-8.3, -7.8, -7.4], "r²SCAN+rVV10": [-5.9, -5.8, -5.7], "optB88-vdW": [-8.7, -8.1, -7.7], "RPBE": [-29.9, -25.6, -22.6], "range": [24.0, 19.8, 16.9], "range_without_RPBE": [2.8, 2.3, 2.0]}}}, "in_rev-vdW-DF2": {"apart": {"SiH3N(CH3)2*": "N to 1 Si", "H*": "H to 1 Co and 1 Si"}, "along_the_path": {"before": {"eV_against_the_top_on_the_structures_mesh": -0.37, "parting_Si10–H12_Å": 1.48, "bonded": "N to 1 Si"}, "top": {"eV_against_the_top_on_the_structures_mesh": 0.0, "parting_Si10–H12_Å": 1.55, "bonded": "N to 1 Si; Si to 1 Si"}, "after": {"eV_against_the_top_on_the_structures_mesh": -1.31, "parting_Si10–H12_Å": 2.3, "bonded": "N to 1 Si; Si to 1 Co and 2 Si; H to 1 Si"}}, "at_the_top": {"bonds_to_the_slab_Å": {"N5–Si(s)": [2.01], "Si10–Si(s)": [2.73]}, "own_bonds_Å": {"C1–N5": 1.49, "N5–C6": 1.49, "N5–Si10": 1.89, "Si10–H11": 1.49, "Si10–H12": 1.55, "Si10–H13": 1.54}, "bader_charge_e": -0.36, "bader_charges_e": {"C1": 0.27, "N5": -1.47, "C6": 0.26, "Si10": 2.42}, "work_function_eV": {"the_layer_alone": 3.42, "with_it": 2.95}, "wavenumbers_cm-1": "245i 71 96 126 190 213 233 245 274 312 336 438 489 509 630 744 857 977 1003 1068 1072 1093 1150 1198 1372 1399 1414 1417 1435 1439 1672 1896 2174 2896 2940 2972 2999 3017 3032", "to_the_nearest_spectators_Å": ["H11–H(l) 1.75", "H12–H(l) 2.10"], "structure_Å": "C1 0.00 0.00 2.75; H2 -0.14 -0.22 3.82; H3 -0.86 0.56 2.36; H4 0.90 0.61 2.61; N5 0.17 -1.26 1.98; C6 1.30 -2.02 2.56; H7 1.08 -2.29 3.60; H8 1.48 -2.93 1.96; H9 2.21 -1.40 2.51; Si10 -1.33 -2.39 2.06; H11 -1.22 -3.86 2.28; H12 -2.75 -1.98 1.56; H13 -1.61 -1.97 3.51; Si(s) 0.42 -0.94 0.02; Si(s) -2.85 -2.81 -0.18; H(l) -0.07 -5.11 2.73; H(l) -3.42 -0.15 2.34"}}, "notes": ["Some of the clean face's values are from a cell of another width.", "On the clean face, the saddle's mode hardly changes the reacting Si–H distance, so it's mainly another motion, such as a turn, a slide or an approach to the slab.", "In RPBE the reactant lies above the free molecule at this structure, so barriers and rates from that state mean little there."], "doubts": ["The barrier to getting through the layer from the gas has no estimate here, and may be what limits this step.", "Some of these results are doubtful; see the notes after them."], "notes_on_the_results": {"doubts": ["On PET-MAD 7 of 56 starts of SiH3N(CH3)2* broke up, so it may split where it reaches the slab, as most of those starts put it in a ready hole in the layer. Its state is only the lowest that stayed whole."]}, "run_times": ["a search for a fragment's layers with the learned potential PET-MAD (279 atoms): 5,493 s on 16 vCPUs (AMD EPYC).", "anneals by molecular dynamics, and relaxations with a learned potential, and not DFT (198 atoms): 154 s on one shared H100.", "relaxations with a learned potential, and not DFT (198 atoms): 2 s on one shared H100.", "rev-vdW-DF2 relaxation of a slab in our DFT code, 4 runs (198 atoms): 214 to 551 s each on 16 vCPUs (AMD EPYC).", "rev-vdW-DF2 single point on a slab in our DFT code, with a search for lower electronic states, 3 runs (198 atoms): 65 to 1,422 s each on 16 vCPUs (AMD EPYC, Intel Xeon).", "a search for a fragment's poses with the learned potential PET-MAD (157 atoms): 1,300 s on 16 vCPUs (Intel Xeon).", "a search for a step's saddles with the learned potential PET-MAD, 2 runs (157 to 211 atoms): 2,338 to 9,293 s each on 16 vCPUs (AMD EPYC, Intel Xeon).", "a search for a fragment's poses among spectators with the learned potential PET-MAD (211 atoms): 1,347 s on 16 vCPUs (AMD EPYC).", "rev-vdW-DF2 search for a saddle and its ends in our DFT code, with the learned potential PET-MAD choosing the steps (211 atoms): 1,357 s on 16 vCPUs (AMD EPYC).", "r²SCAN+rVV10 single point on a slab in our DFT code, with a search for lower electronic states (198 atoms): 283 s on 16 vCPUs (AMD EPYC).", "optB88-vdW single point on a slab in our DFT code, with a search for lower electronic states (198 atoms): 123 s on 16 vCPUs (AMD EPYC).", "RPBE single point on a slab in our DFT code, with a search for lower electronic states (198 atoms): 67 s on 16 vCPUs (AMD EPYC).", "rev-vdW-DF2 single point on a slab in our DFT code, with a search for lower electronic states (211 atoms): 335 s on 32 vCPUs (AMD EPYC).", "r²SCAN+rVV10 single point on a slab in our DFT code, with a search for lower electronic states (211 atoms): 191 s on 32 vCPUs (AMD EPYC).", "optB88-vdW single point on a slab in our DFT code, with a search for lower electronic states (211 atoms): 54 s on 32 vCPUs (AMD EPYC).", "RPBE single point on a slab in our DFT code, with a search for lower electronic states (211 atoms): 47 s on 32 vCPUs (AMD EPYC).", "rev-vdW-DF2 force constants of an adsorbate by finite differences in our DFT code, 3 runs (211 atoms): 699 to 2,088 s each on 16 vCPUs (AMD EPYC, Intel Xeon)."]}